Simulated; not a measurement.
{"formula": "NaSrCrH6", "space_group": "F-43m", "property": "band gap", "method": {"name": "HSE06, without phonons or spin–orbit coupling", "program": "dft", "known_error": "In our tests on 44 magnetic insulators of 3d metals, HSE06 missed the measured gap, mostly an edge of absorption, by 0.7 eV on average, and was usually too wide."}, "notes": ["Whether the gap is direct is judged in the zone of the magnetic cell, which is twice as large as the crystal's primitive cell and folds its bands.", "HSE06 can open a false gap in a magnetic chalcogenide, pnictide or intermetallic compound of V, Cr, Fe, Co or Ni that is really a metal, or make a real gap far too wide: in one of our tests three times the measured one.", "Excitations within a partly filled d shell can absorb light far below this gap.", "The remaining notes are on the crystal's structure and ground state.", "r²SCAN can choose the wrong magnetic order, or give one to a crystal that really has none."], "values": {"band_gap_eV": 4.82, "gap_type": "indirect", "least_direct_gap_eV": 5.02}, "structure": {"cell": {"a": 7.493}, "sites": [["Na", "4a", 0, 0, 0], ["Sr", "4b", 0.5, 0.5, 0.5], ["Cr", "4c", 0.25, 0.25, 0.25], ["H", "24g", 0.0214, 0.25, 0.25]], "relaxed_in": "r²SCAN", "starting_structure": "a calculated one, made by putting other elements into a structure from the Materials Project or the Crystallography Open Database and relaxing it with the learned potential PET-OMat"}, "ground_state": {"method": "r²SCAN", "program": "dft", "energy_above_hull_meV_per_atom": 0, "band_gap_eV": 3.22, "magnetic_order": "antiferromagnetic"}, "run_times": {"this_property": ["HSE06 single point (18 atoms, 32 k-points, spin-polarised): 12 s on 16 vCPUs (AMD EPYC)."]}}